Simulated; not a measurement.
{"formula": "Hf6MoFe5", "space_group": "Cmmm", "property": "magnetic ordering temperature, exchange couplings and magnons", "method": {"name": "r²SCAN linear response, with a classical Monte Carlo", "program": "The DFT code and UppASD 6.0.2"}, "notes": ["The spins are turned slightly, with all the electrons free to relax, and the energy is mapped on E = −Σ J e·e over pairs of unit vectors, so a positive J favours parallel spins.", "The model leaves out anisotropy, which can hold a collinear order against a small gain.", "The Curie–Weiss temperature is much rougher than an ordering temperature, and can have the wrong sign where couplings compete.", "A coupling's neighbours are the number of such pairs that an atom of its first site has, on average.", "An element's sites are numbered as they come in the structure.", "The values leave out spin–orbit coupling.", "The remaining notes are on the crystal's structure and ground state.", "r²SCAN puts the magnetic metals Cr, Fe and Co too low in energy beside many of their compounds, so one that has been made can seem unstable, most of all where that element is among its competing phases.", "r²SCAN can give a metal moments that are too large, or that the real one lacks, and can choose the wrong order."], "caution": "Some of these results are doubtful; see the notes after them.", "values": {"curie_temperature_K": null, "mean_field_temperature_K": 723, "curie_weiss_temperature_K": 607, "model_keeps_the_order": false, "magnon_bandwidth_meV": null, "mean_spins_with_what_they_induce_μB": {"Fe1": 1.47, "Fe2": 0.55, "Fe3": 1.24}, "chief_couplings": [{"pair": "Fe2–Fe3", "distance_Å": 3.14, "neighbours": 2, "spins": "opposed", "J_meV": 2.6}, {"pair": "Fe2–Fe3", "distance_Å": 4.47, "neighbours": 4, "spins": "opposed", "J_meV": -2.0}, {"pair": "Fe2–Fe2", "distance_Å": 3.16, "neighbours": 2, "spins": "parallel", "J_meV": 2.8}, {"pair": "Fe3–Fe3", "distance_Å": 3.19, "neighbours": 2, "spins": "parallel", "J_meV": 27.5}, {"pair": "Fe3–Fe3", "distance_Å": 6.39, "neighbours": 2, "spins": "parallel", "J_meV": 8.1}, {"pair": "Fe1–Fe3", "distance_Å": 3.19, "neighbours": 4, "spins": "parallel", "J_meV": 35.9}, {"pair": "Fe1–Fe3", "distance_Å": 6.38, "neighbours": 4, "spins": "parallel", "J_meV": 13.6}, {"pair": "Fe1–Fe2", "distance_Å": 4.49, "neighbours": 8, "spins": "opposed", "J_meV": -1.7}]}, "structure": {"cell": {"a": 4.498, "b": 13.599, "c": 6.282}, "sites": [["Hf", "4k", 0, 0, 0.2524], ["Hf", "8n", 0, 0.3299, 0.2499], ["Mo", "2b", 0.5, 0, 0], ["Fe", "2c", 0.5, 0, 0.5], ["Fe", "4i", 0, 0.1685, 0], ["Fe", "4j", 0, 0.1668, 0.5]], "relaxed_in": "r²SCAN", "starting_structure": "a calculated one from the Alexandria database"}, "ground_state": {"method": "r²SCAN", "program": "dft", "energy_above_hull_meV_per_atom": 111, "magnetic_order": "ferrimagnetic"}, "notes_on_the_results": {"notes": ["In this calculation it is a metal. The moments on Hf1 (0.27 μB), Hf2 (0.22 μB) and Mo (0.21 μB) count as induced, and not as spins. Induced moments are by Hirshfeld's partitioning. The spins of Fe2 and Fe3 are given the atoms' own moments, by Hirshfeld's partitioning, since the DFT code's figure for the moment that turns with each is much smaller, or of the other sign. The magnons depend on that choice, and are rough.", "All of one atom's couplings add up to: Fe1 +230, Fe2 +11.2, Fe3 +178 meV. In such a sum each counts as positive where it favours this order. The model fades them out between 12 and 24 Å, and each sum is of the faded ones, though the chief couplings are given whole. In the model, parallel spins lie 15 meV per spin above this order, with the structure held.", "Cooled in UppASD, the model ends in a spiral or canted state, 0.18 meV per spin below this order. That gain is 0.3% of the cooled state's energy. In that state the Fe2–Fe3 pairs at 4.47 Å that are opposed in this order have a mean cosine of −0.80, and the Fe2–Fe2 pairs at 6.42 Å that are parallel in this order have a mean cosine of +0.27.", "In a classical Monte Carlo (UppASD) the cooled state orders at 511 K, against 723 K in mean field. Since that state isn't the collinear order that was calculated, only the mean-field figure, which is nearly the same for both, is given as a value. In a ferrimagnet the Curie–Weiss temperature describes only the susceptibility far above the transition, and says little about the transition itself.", "The response is on a k-mesh of 576 points, with a smearing of 0.1 eV.", "A metal's distant couplings converge slowly. In our test on 142 metals of up to 16 atoms, by the force theorem, a k-mesh 1.5 times as fine, with the couplings faded out by 36 Å, changed the mean-field temperature by a median 1%. It changed those stiffnesses and magnon speeds that we would give as values by a median 3%, and one in ten by over 14%, and it reversed the order's stability against small turns in 9 of the metals."]}, "run_times": {"this_property": ["r²SCAN single point (12 atoms, 72 k-points, spin-polarised, light settings): 37 s on 4 vCPUs (Intel Xeon).", "r²SCAN single point with exchange couplings (12 atoms, 576 k-points, spin-polarised): 35 min on 16 vCPUs (Intel Xeon).", "UppASD, classical Heisenberg Monte Carlo temperature scan with the model's ground state (5 spins and 3,791 couplings per cell, supercells of some thousands of spins): 8.6 min on 4 vCPUs (AMD EPYC).", "Together these used 9.9 vCPU-hours."]}}